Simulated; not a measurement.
{"formula": "MgV2O4", "space_group": "I4_1/a", "property": "pair of antisites", "of": {"defect": "Mg and V on each other's sites", "charge": 0}, "method": {"name": "r²SCAN+U (U = 1 eV on V) supercell, relaxed in a fixed cell", "program": "dft", "known_error": "It wasn't checked against measurement; in seven tests a larger cell changed it by up to 0.34 eV, and may change it by more where the two atoms aren't neighbours or leave their sites."}, "notes": ["Two nearby atoms of unlike elements, from among Mg and V, were exchanged in an antiferromagnetic supercell of 112 atoms that repeats every 11.9 Å, and all atoms were relaxed in the fixed cell.", "Only the neutral defect was calculated, though in a crystal with a gap a charged one may cost less.", "The remaining notes are on the crystal's structure and ground state.", "In our tests on oxides, the gap in r²SCAN with a U missed measured ones by 0.5 eV on average, and was about as often too wide as too narrow.", "r²SCAN+U can choose the wrong magnetic order, or give one to a crystal that really has none.", "With a U, an order of the d orbitals can distort a crystal far more than it really does."], "caution": "Some of these results are doubtful; see the notes after them.", "structure": {"origin_choice": 2, "cell": {"a": 5.991, "c": 8.342}, "sites": [["Mg", "4a", 0, 0.25, 0.125], ["V", "8d", 0, 0, 0.5], ["O", "16f", 0.0083, 0.0189, 0.7396]], "relaxed_in": "r²SCAN+U (U = 1 eV on V)", "starting_structure": "a measured one from the Crystallography Open Database"}, "values": {"energy_to_exchange_two_nearby_atoms_eV": 0.75}, "ground_state": {"method": "r²SCAN+U", "program": "dft", "energy_above_hull_meV_per_atom": 0, "magnetic_order": "antiferromagnetic"}, "notes_on_the_results": {"notes": ["The cheapest pair is Mg–V (3.47 Å), whose exchange takes 0.75 eV.", "The mean distance to the atoms that were nearest to each site goes from 1.97 to 1.91 Å with V on Mg's site (4 O) and from 2.03 to 2.07 Å with Mg on V's site (6 O).", "The exchanged atoms' moments: V +1.4 μB, against +1.5 on its own site. Each is counted in a sphere whose size follows the atom's shortest bond, so part of a change can come from that. The crystal's gap in r²SCAN+U is 1.42 eV, and the swap leaves no level deep in it, and no free electrons or holes.", "With a U, electrons can settle in several states. Those beside the swap weren't fully searched, and no start moved an electron between atoms, so a lower state may have been missed.", "A learned potential (PET-OMat) gave DFT its first guesses, and found no other low minimum by pushing the atoms around this pair, leaving aside any in which it goes back. Also relaxed: Mg–V (3.50 Å), 0.03 eV higher; Mg–V (3.52 Å), 0.09 eV higher.", "The remaining notes are on the crystal's structure and ground state.", "The crystal's relaxation began in space group Fd-3m with 14 atoms in the primitive cell, and didn't keep that symmetry."]}, "run_times": {"this_property": ["The learned potential PET-OMat, relaxations of a supercell with an antisite pair (112 atoms, 3 defect positions): 90 s on 16 vCPUs (AMD EPYC).", "r²SCAN+U relaxation in a fixed cell, 4 runs (112 atoms, 2×2×2 k-mesh, spin-polarised, 5 steps): 3.0 to 3.3 min each on 16 vCPUs (AMD EPYC), summing to 13 min.", "r²SCAN+U single point, 7 runs (spin-polarised): from 11 s (28 atoms, 64 k-points) to 2.8 min (112 atoms, 16 k-points) on 16 vCPUs (AMD EPYC), summing to 14 min.", "r²SCAN+U single point (28 atoms, 32 k-points, spin-polarised): 15 s on 4 vCPUs (AMD EPYC).", "Together these used 7.6 vCPU-hours.", "Its runs, timed or not, include those on the perfect crystal."]}}